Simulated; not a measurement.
{"formula": "Mn3Fe", "space_group": "P2_1/m", "property": "magnetic ground state among collinear orders", "method": {"name": "r²SCAN", "program": "dft", "known_error": "On metals of V to Ni other than oxides and halides in our tests, it told rightly whether a magnet has a net moment or is an antiferromagnet in 82 of 96, made strong magnets' net moments 14% too large on average, and gave moments to 13 of 22 that have no magnetic order. Its competing phases and elements may have used any of our builds. Put on one zero, their energies agreed within 0.13 meV per atom in nine of ten, but about one magnetic run in fifty ended in another state."}, "notes": ["The moments are spins alone, and a site's is that within a sphere whose radius is about 0.4 of its atom's shortest bond.", "A label such as Mn1 counts that element's sites, in the structure's order.", "r²SCAN puts the magnetic metals Cr, Fe and Co too low in energy beside many of their compounds, so one that has been made can seem unstable, most of all where that element is among its competing phases.", "Plain r²SCAN's moments in the antiferromagnetic metals that we tested were about right where the measured ones are large, but 1 to 2 μB too high where those are about 2 μB or less. Plain r²SCAN also gives moments, small or large, to many metals that have no magnetic order.", "r²SCAN's large moments on Mn made several metals' volumes over 5% too large in our tests."], "caution": "Some of these results are doubtful; see the notes after them.", "values": {"magnetic_order": "antiferromagnetic", "kind_of_order_is_decided_in_this_method": true, "net_moment_μB_per_formula_unit": 0.0, "site_moments_μB": {"Mn1": [3.28, -3.28], "Mn2": [3.3, -3.3], "Mn3": [3.48, -3.48], "Fe": [2.44, -2.44]}, "list_of_orders": [{"order": "the ground state's order (spins opposed in none of the Fe–Mn pairs at 2.51 Å, all of the Mn–Mn pairs at 2.54 Å, all at 2.57 Å and half of the Fe–Mn pairs at 2.65 Å)", "energy_meV_per_magnetic_atom": -138}, {"order": "spins opposed in all of the Fe–Mn pairs at 2.51 Å, none of the Mn–Mn pairs at 2.54 Å, none at 2.57 Å and none of the Fe–Mn pairs at 2.65 Å", "energy_meV_per_magnetic_atom": -88}, {"order": "spins opposed in none of the Fe–Mn pairs at 2.51 Å, none of the Mn–Mn pairs at 2.54 Å, none at 2.57 Å and all of the Fe–Mn pairs at 2.65 Å", "energy_meV_per_magnetic_atom": -47}, {"order": "parallel spins", "energy_meV_per_magnetic_atom": 0}, {"order": "Fe opposed to Mn (spins opposed in all of the Fe–Mn pairs at 2.51 Å, none of the Mn–Mn pairs at 2.54 Å, none at 2.57 Å and all of the Fe–Mn pairs at 2.65 Å)", "energy_meV_per_magnetic_atom": 94}]}, "structure": {"cell": {"a": 4.716, "b": 4.331, "c": 5.147, "beta": 96.24}, "sites": [["Mn", "2e", 0.1341, 0.25, 0.2111], ["Mn", "2e", 0.64, 0.25, 0.4671], ["Mn", "2e", 0.6422, 0.25, 0.9658], ["Fe", "2e", 0.1337, 0.25, 0.7014]], "relaxed_in": "r²SCAN", "starting_structure": "a calculated one from the Alexandria database"}, "ground_state": {"method": "r²SCAN", "program": "dft", "energy_above_hull_meV_per_atom": 72}, "notes_on_the_results": {"notes": ["By their coarse meshes of k-points, the list's energies can be several meV off.", "The crystal's relaxation began in space group Pmmn with 8 atoms in the primitive cell, and didn't keep that symmetry.", "Another structure of this formula, one built by analogy with a form of FeNi₃, in space group P4/mmm, lies 23 meV per atom below the crystal.", "Spins are opposed in all of the Mn1–Mn3 pairs at 2.52 Å and in none of the Fe–Mn1 pairs at 2.52 Å.", "This is the lowest state found from 81 collinear starts. The list's distances and energies, per Mn or Fe atom, are from rougher runs with fewer k-points, on one structure from earlier in the search, far from the final one. With the two compared states relaxed and with the full k-points, this state lies 51 meV per Mn or Fe atom below the state that parallel spins led to. Some spins of a parallel start turned over by themselves, so there is no relaxed parallel state to compare with. The list leaves out further states, from −29 up.", "By our own fit to the orders' energies, the couplings compete. So a non-collinear order, which this search leaves out, may be lower."]}}